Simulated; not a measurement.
{"formula": "IrPtGe", "space_group": "F-43m", "property": "orbital make-up of the electronic states", "method": {"name": "r²SCAN, with Löwdin's projections of the states", "program": "our DFT code", "known_error": "In our tests on 61 crystals, our DFT code and VASP agreed within 0.05 eV on a centre and 1 point on a share nine times in ten, but another choice of orbitals often changes a share by 10 to 60% of itself, and typically moves a centre by 0.1 eV, or by 0.3 for an early metal's d and 0.7 for a metal's p."}, "notes": ["Our DFT code projects the states on free atoms' orbitals, made orthogonal by Löwdin's method, and our own script averages over energy, so counts and shares are approximate.", "A shell's centre is the mean energy of the middle 80% of its filled states, over all its element's atoms, and its marks are the means around their 10% and 90% points. Its count includes its share of the bonds, so a formally empty shell has one too.", "Energies are from the Fermi level, and states are counted down to −12 eV, or −17 for Ge 4s and Ge 4p. A shell may have gaps between its marks, so its centre is a mean and needn't be a level. Weight in a distant band can pull a mark far out, and the centre too.", "Densities of states are of both spins, and are converged to about 5%, except beside narrow peaks and in dips. Those at the Fermi level are averaged over about 0.1 eV, so beside a steep edge they take in its tail.", "The rest of the states lies in shells that aren't named, such as most elements' outer s, or in no orbital, as between the atoms. Most metals' empty p shells aren't projected on, so their neighbours' counts and shares take in part of that weight.", "These states are calculated without spin–orbit coupling, which would split Ir 5d and Pt 5d."], "values": {"filled_shells": {"Ir 5d": {"electrons_per_atom": 8.1, "centre_eV": -2.69, "lower_mark_eV": -5.7, "upper_mark_eV": -0.9}, "Pt 5d": {"electrons_per_atom": 9.0, "centre_eV": -3.74, "lower_mark_eV": -6.0, "upper_mark_eV": -1.5}, "Ge 4s": {"electrons_per_atom": 1.4, "centre_eV": -10.22, "lower_mark_eV": -11.5, "upper_mark_eV": -3.8}, "Ge 4p": {"electrons_per_atom": 2.8, "centre_eV": -5.06, "lower_mark_eV": -7.0, "upper_mark_eV": -1.7}}, "states_at_the_fermi_level_per_eV_per_atom": 0.3, "mean_states_per_eV_per_atom_in_ranges_from_the_fermi_level": {"−1.5 to 0 eV": 0.73, "−0.3 to 0 eV": 0.35, "0 to 0.3 eV": 0.28, "0 to 1.5 eV": 0.25}, "shares_at_the_fermi_level_percent": {"Ir 5d": 48, "Pt 5d": 21, "Ge 4p": 16, "Ge 4s": 4, "the rest": 11}, "states_at_the_fermi_level_per_eV_per_atom_of_its_element": {"Ir 5d": 0.44, "Pt 5d": 0.19, "Ge 4s": 0.033, "Ge 4p": 0.15}}, "structure": {"cell": {"a": 5.768}, "sites": [["Ir", "4a", 0, 0, 0], ["Pt", "4b", 0.5, 0.5, 0.5], ["Ge", "4c", 0.25, 0.25, 0.25]], "relaxed_in": "r²SCAN", "starting_structure": "a calculated one from the Open Quantum Materials Database"}, "ground_state": {"method": "r²SCAN", "program": "our DFT code", "energy_above_hull_meV_per_atom": 50, "magnetic_order": "none"}, "notes_on_the_results": {"notes": ["Within 1.5 eV of the Fermi level the density of states, per eV and atom and averaged over about 0.1 eV, is highest (1.23) at the lower end of that range. Within 1.5 eV of the Fermi level it is lowest (0.14) at +0.85 eV."]}, "run_times": {"this_property": ["Our DFT code, r²SCAN single point with density of states (3 atoms, 11×11×11 k-mesh, 20×20×20 k-mesh for the density of states): 13 s on 4 vCPUs (AMD EPYC)."]}}